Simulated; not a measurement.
{"formula": "C4H14Cl4CuN2", "space_group": "P2_1/c", "property": "effective masses", "method": {"name": "r²SCAN+rVV10 without spin–orbit coupling or phonons, as the bare bands' conductivity masses, averaged over each edge's carriers at 300 K", "program": "The DFT code and BoltzTraP2 26.3.1"}, "notes": ["A carrier's mass is the harmonic mean over directions.", "The distance to the next band is the least at one k-point, among the states within 0.1 eV of the edge.", "A density-of-states mass is that of one band with both spins which would hold as many carriers.", "The moments are held in their order, which a real crystal may have lost at 300 K. Another order, even of nearly the same energy, can halve or double a heavy mass.", "Coordinates of k are in the reciprocal axes of the conventional cell.", "The remaining notes are on the crystal's structure and ground state.", "r²SCAN binds monovalent Cu in halides too weakly against divalent Cu and the metal, by 0.3 to 0.5 eV for each Cu atom in our tests against measurement. So it makes the real CuCl, CuBr and CuI unstable, and halides with less Cu too stable.", "Without a U, the gap in r²SCAN+rVV10 of a compound with moments on an open d shell can be several times too narrow.", "r²SCAN+rVV10 can choose the wrong magnetic order, or give one to a crystal that really has none."], "caution": "Some of these results are doubtful; see the notes after them.", "structure": {"cell": {"a": 9.113, "b": 7.496, "c": 7.492, "beta": 103.67}, "sites": [["N", "4e", 0.2227, 0.0401, 0.566], ["H", "4e", 0.1528, 0.0488, 0.6553], ["H", "4e", 0.1631, 0.5213, 0.9476], ["H", "4e", 0.2451, 0.1707, 0.5364], ["H", "4e", 0.3195, 0.6939, 0.1838], ["H", "4e", 0.4003, 0.6463, 0.892], ["H", "4e", 0.4171, 0.002, 0.7768], ["H", "4e", 0.4495, 0.1832, 0.4159], ["Cu", "2a", 0, 0, 0], ["C", "4e", 0.3608, 0.5651, 0.15], ["C", "4e", 0.4637, 0.5868, 0.0202], ["Cl", "4e", 0.0329, 0.7096, 0.7323], ["Cl", "4e", 0.255, 0.0388, 0.0562]], "relaxed_in": "r²SCAN+rVV10", "starting_structure": "a measured one from the Crystallography Open Database"}, "values": {"electron_mass_mₑ": 7.0, "electron_masses_by_direction_mₑ": {"at 4° from c": 5.1, "along b": 5.1, "at 4° from the normal to the bc plane": 24}, "electron_density_of_states_mass_mₑ": 9.7, "effective_density_of_conduction_states_at_300_K_per_cm3": 7.6e+20, "conduction_bottom_at": "near k = (0.04, 0.06, −0.41)", "distance_to_the_next_conduction_band_of_its_spin_eV": 0.0, "distance_to_the_conduction_bottom_of_the_other_spin_eV": 3.76, "hole_mass_mₑ": 4.9, "hole_masses_by_direction_mₑ": {"along b": 3.4, "at 2° from c": 3.5, "at 2° from the normal to the bc plane": 28}, "hole_density_of_states_mass_mₑ": 8.2, "effective_density_of_valence_states_at_300_K_per_cm3": 5.9e+20, "valence_top_at": "zone-boundary point k = (0.5, 0, 0)", "distance_to_the_next_valence_band_of_its_spin_eV": 0.0, "distance_to_the_valence_top_of_the_other_spin_eV": 0.53}, "ground_state": {"method": "r²SCAN+rVV10", "program": "dft", "energy_above_hull_meV_per_atom": 46, "magnetic_order": "ferromagnetic", "kind_of_order_is_decided_in_this_method": false}, "notes_on_the_results": {"notes": ["The gap of these bands, 1.22 eV, is well under HSE06's, 2.93, but HSE06 can overstate the gaps of such compounds, so either may be the nearer.", "The remaining notes are on the crystal's structure and ground state.", "The magnetic order is undecided, since the lowest states are too close to rank with confidence."], "on_the_method": {"known_error": "We have no test on magnets or on crystals of molecules or on bands as narrow as its electrons' and holes', whose masses depend strongly on the functional, and whose real carriers often hop as small polarons."}}, "run_times": {"this_property": ["r²SCAN+rVV10 single point with band energies, 6 runs (50 atoms, 80 k-points, spin-polarised): from 20 s (bands at 1 k-point) to 3.9 min (bands at 320 k-points) on 16 vCPUs, summing to 8.3 min.", "BoltzTraP2, band interpolation and Boltzmann transport (50 atoms, 4 bands, 542 irreducible k-points): 4 s on 4 vCPUs (AMD EPYC).", "Together these used 2.2 vCPU-hours."]}}